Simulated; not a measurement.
{"material": "amorphous In₅₀Ga₂₃Sn₁₈Zn₉ oxide", "nominal_atomic_percent": {"Ga": 9.04, "In": 19.65, "O": 60.71, "Sn": 7.07, "Zn": 3.54}, "how_its_cells_were_made": "The learned potential PET-MAD-S 1.6 cooled 6 melts of about 99 atoms (starting temperature 3300 to 3800 K) at 72 to 84 K/ps, with its pressure corrected to DFT's, to 45% of their starting temperature, and then to 300 K in a few ps. VASP, in r²SCAN+rVV10 without spin, then relaxed each glass's atoms and volume at 0 K. Springs kept the hot anions from pairing. So fast a quench leaves more disorder than a real glass has, and the composition may really crystallise or unmix.", "cell": "Number 5 of 6. One cell's values scatter about the glass's.", "atoms_in_the_cell": {"Ga": 9, "In": 19, "O": 60, "Sn": 7, "Zn": 4}, "structure": {"method": "A learned potential's quench, last relaxed in r²SCAN+rVV10 by our DFT code.", "cubic_cell_side_angstrom": 10.879, "positions_angstrom": {"Ga": [[4.57, 4.31, 6.36], [4.15, 6.44, 8.88], [6.19, 3.3, 3.95], [2.2, 0.29, 7.86], [6.83, 4.31, 8.5], [10.08, 10.02, 3.53], [7.29, 9.38, 6.18], [10.49, 7.14, 4.97], [6.81, 8.56, 8.96]], "In": [[6.81, 6.23, 0.44], [7.89, 1.05, 8.5], [9.03, 4.77, 2.94], [1.38, 4.72, 2.26], [4.15, 9.88, 10.34], [10.63, 10.66, 10.13], [5.03, 8.57, 2.97], [1.83, 9.56, 4.97], [4.45, 2.38, 8.9], [2.75, 7.23, 0.7], [4.45, 1.06, 5.51], [4.25, 1.39, 2.21], [9.65, 4.38, 10.72], [1.52, 5.31, 6.56], [10.38, 1.87, 2.28], [4.27, 4.29, 0.92], [4.44, 8.43, 6.27], [1.37, 7.97, 8.46], [7.19, 6.24, 5.69]], "O": [[6.19, 4.03, 2.09], [2.39, 6.08, 8.34], [6.92, 9.41, 2.56], [7.36, 4.33, 10.31], [9.08, 1.92, 6.95], [3.86, 0.31, 8.72], [9.77, 1.62, 9.39], [5.12, 4.94, 8.09], [8.84, 6.37, 4.32], [9.69, 8.34, 2.56], [2.75, 2.98, 1.77], [10.65, 8.94, 5.03], [9.15, 0.14, 2.12], [0.85, 10.04, 8.46], [3.25, 5.74, 2.22], [3.66, 8.94, 1.41], [3.15, 3.65, 9.96], [10.28, 1.05, 4.24], [5.52, 10.21, 6.24], [10.47, 7.28, 9.52], [8.21, 10.39, 4.91], [0.89, 9.09, 0.27], [0.62, 3.77, 0.44], [6.48, 2.52, 8.3], [4.05, 2.65, 6.85], [6.32, 6.9, 2.3], [7.95, 5.12, 7.32], [8.11, 3.33, 4.06], [7.53, 1.01, 10.55], [0.7, 3.47, 6.44], [8.86, 3.13, 1.35], [7.66, 7.01, 9.53], [3.42, 5.57, 5.77], [2.5, 0.36, 6.06], [4.53, 10.7, 3.62], [10.75, 6.68, 6.81], [10.05, 4.54, 8.74], [2.42, 8.53, 6.73], [0.62, 1.01, 0.75], [9.02, 9.34, 10.74], [3.16, 8.1, 9.71], [4.7, 6.08, 10.69], [4.46, 2.61, 3.93], [3.18, 0.58, 0.55], [3.47, 8.2, 4.31], [1.49, 1.81, 8.8], [0.87, 6.51, 1.18], [1.03, 6.08, 4.39], [5.32, 7.75, 8.08], [5.96, 4.66, 5.21], [1.09, 10.27, 3.18], [6.17, 9.36, 10.55], [7.59, 9.96, 8.01], [6.46, 1.1, 2.04], [10.79, 3.72, 3.2], [6.27, 8.0, 5.02], [5.14, 2.48, 0.12], [8.99, 6.02, 1.09], [6.58, 1.65, 5.06], [8.18, 7.75, 6.85]], "Sn": [[10.68, 2.73, 7.96], [8.6, 1.61, 5.08], [10.25, 7.8, 0.68], [9.21, 6.5, 8.15], [1.93, 2.32, 10.83], [7.61, 10.36, 0.95], [6.99, 2.63, 0.78]], "Zn": [[2.97, 6.36, 4.08], [1.92, 10.21, 1.52], [6.55, 0.06, 3.8], [7.91, 7.75, 3.04]]}}, "density": {"method": "The volume that VASP's r²SCAN+rVV10 gave after the learned potential's quench.", "known_error": "It was 4% from the measured density (root mean square) in 45 oxide glasses and dense films.", "g_per_cm3": 6.27}, "thermal_conductivity": {"method": "Calculated by the harmonic theory of Allen and Feldman, in r²SCAN+rVV10 without spin, by our plane-wave PAW DFT code. That relaxed the cell's atoms again at its volume, to 0.003 eV/Å, and found its force constants by perturbation theory, at 500 eV and Γ. They were interpolated to 4×4×4 wavevectors, with the long-ranged forces of the Born charges. A mode's diffusivity sums its couplings to the others by the heat flux, and we gave that sum's delta function a Gaussian's standard deviation of 1 meV, which is four spacings of the lower half of the modes. The modes have Bose–Einstein statistics, and the structure is frozen at every temperature. Anharmonicity, the long free paths of sound waves, any electrons' heat and a film's interfaces are left out.", "known_error": "It usually reads low, and it failed its check on films. For about 55 bulk oxide glasses at room temperature, it gave a median 0.8 of the measured value, and 0.65 to 1.1 for eight in ten. About a quarter of those were measured as diffusivities, which we multiplied by our own heat capacities. For 19 oxide and nitride films the median was 0.8 too, but that range was 0.5 to 1.6, and it predicted the changes between one laboratory's films no better than assuming none. In–Zn and In–Ga–Zn oxides read 0.45 to 0.75, and no oxide of Hf or Zr could be checked. Other temperatures are nearly unchecked, and the cold values can be much lower still, as Si₃N₄'s was at 100 K.", "at_300_k_w_per_m_k": 0.761, "along_x_y_and_z_at_300_k_w_per_m_k": [0.761, 0.783, 0.738], "by_temperature_w_per_m_k": {"100 K": 0.429, "150 K": 0.562, "200 K": 0.654, "250 K": 0.717, "300 K": 0.761, "400 K": 0.814, "500 K": 0.842, "600 K": 0.859}}, "dielectric_response": {"method": "Perturbation theory in r²SCAN+rVV10 by our DFT code, on a shifted 2×2×2 mesh, with the ions' part from the harmonic modes at Γ. One soft mode can dominate that part in a cell.", "known_error": "These weren't themselves checked against measurements. In 356 oxide cells both constants were a median 2% above those of a method in VASP, whose static constant erred by about 25% against measured oxides. That one was 1.6 to 1.8 times too high for five of nine films with much La or Zr, and only 0.4 to 0.6 of the four highest measured constants, those of Nb₂O₅, SrTa₂O₆, LaLuO₃ and a bismuth borate.", "electronic_dielectric_constant": 4.2, "static_dielectric_constant": 13.9, "mean_born_charges_e": {"Ga": 3.0, "In": 3.22, "O": -2.07, "Sn": 3.95, "Zn": 2.1}}, "run_times": ["r²SCAN+rVV10 relaxation, perturbation theory with a field and Allen–Feldman sums in our DFT code (99 atoms): 644 s on 16 vCPUs (AMD EPYC)."]}